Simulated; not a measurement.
{"formula": "Pt6Cu5In", "space_group": "P2/m", "property": "relaxed structure and formation energy", "method": {"name": "r²SCAN", "program": "our DFT code", "known_error": "On alloys and other crystals with few anions or none in our tests, it missed measured formation enthalpies by 0.05 eV per atom and volumes by 1.5% on average. Its competing phases and elements may have used any of our builds. Put on one zero, their energies agreed within 0.13 meV per atom in nine of ten, but about one magnetic run in fifty ended in another state."}, "notes": ["A learned potential took the relaxation's first steps, and DFT finished it. No distortion of lower symmetry was looked for, except any that an order of spins or orbitals brings, so the crystal may be unstable against one.", "The values with spin–orbit coupling rest on a further run, with no atom moved. All the others leave it out. In our tests on six compounds, our DFT code and VASP differed by 0.01 eV per atom on average in the coupling's effect on the formation energy.", "The hull is built from a list of measured and predicted phases of these elements, in the same method. Most of those were relaxed by a learned potential and then loosely by DFT, which in a few left the potential's cell as it was.", "In our tests the cohesive energies of 22 transition metals missed by 0.4 eV per atom on average, and a compound carries its elements' errors in proportion.", "The states at the Fermi level are averaged over about 0.1 eV.", "A label such as Pt1 counts that element's sites, in the structure's order.", "The formation energy is relative to fcc Pt, fcc Cu and tetragonal In.", "Our list of phases has no other structure of this formula, so none was compared."], "structure": {"cell": {"a": 4.561, "b": 5.614, "c": 6.646, "beta": 95.3}, "sites": [["Pt", "2i", 0, 0.2419, 0], ["Pt", "4o", 0.3251, 0.2457, 0.6586], ["Cu", "1d", 0.5, 0, 0], ["Cu", "2m", 0.173, 0, 0.3286], ["Cu", "2n", 0.1642, 0.5, 0.3365], ["In", "1e", 0.5, 0.5, 0]], "relaxed_in": "r²SCAN", "before_relaxation": {"source": "a calculated one from the Alexandria database", "space_group": "P2/m", "cell": {"a": 4.594, "b": 5.691, "c": 6.718, "beta": 95.57}, "sites": [["Pt", "2i", 0, 0.2413, 0], ["Pt", "4o", 0.3241, 0.2454, 0.6585], ["Cu", "1d", 0.5, 0, 0], ["Cu", "2m", 0.1744, 0, 0.3286], ["Cu", "2n", 0.165, 0.5, 0.3361], ["In", "1e", 0.5, 0.5, 0]]}}, "values": {"formation_energy_eV_per_atom": -0.25, "energy_above_hull_meV_per_atom": 19, "cohesive_energy_eV_per_atom": 4.91, "band_gap_eV": 0.0, "states_at_fermi_level_per_eV_per_atom": 0.41, "unenhanced_sommerfeld_coefficient_mJ_per_K2_per_mol_of_atoms": 0.97, "density_g_per_cm3": 15.71, "volume_Å3_per_atom": 14.12, "magnetic_order": "none", "formation_energy_with_spin_orbit_eV_per_atom": -0.228, "band_gap_with_spin_orbit_eV": 0.0, "states_at_fermi_level_with_spin_orbit_per_eV_per_atom": 0.46, "dimensions_of_bonding": 3, "is_polar": false, "nearest_neighbours_Å": {"Pt–Cu": 2.62, "Pt–In": 2.7}, "neighbours": {"Pt1": "6 Cu (2 at 2.63, 2 at 2.65 and 2 at 2.71 Å), 2 In at 2.70 Å and 4 Pt (1 at 2.72, 2 at 2.82 and 1 at 2.90 Å) [cuboctahedron]", "Pt2": "7 Cu at 2.62 to 2.73 Å, 1 In at 2.74 Å and 4 Pt (2 at 2.76, 1 at 2.82 and 1 at 2.86 Å) [cuboctahedron]", "Cu1": "8 Pt (4 at 2.65 and 4 at 2.71 Å), 2 Cu at 2.76 Å and 2 In at 2.81 Å [cuboctahedron]", "Cu2": "8 Pt (4 at 2.63 and 4 at 2.67 Å) and 4 Cu (1 at 2.76, 2 at 2.81 and 1 at 2.89 Å) [cuboctahedron]", "Cu3": "8 Pt at 2.62 to 2.73 Å, 3 Cu (1 at 2.75 and 2 at 2.81 Å) and 1 In at 2.82 Å [cuboctahedron]", "In": "8 Pt (4 at 2.70 and 4 at 2.74 Å) and 4 Cu (2 at 2.81 and 2 at 2.82 Å) [cuboctahedron]"}, "lowest_mixture_of_other_formulas": [{"formula": "PtCu", "space_group": "R-3m", "share_of_atoms": 0.667, "formation_energy_eV_per_atom": -0.184, "structure_is_from": "the Materials Project"}, {"formula": "Pt2CuIn", "space_group": "I4/mmm", "share_of_atoms": 0.333, "formation_energy_eV_per_atom": -0.44, "structure_is_from": "OQMD"}], "energy_above_that_mixture_meV_per_atom": 19}, "notes_on_the_results": {"notes": ["The relaxed crystal is itself among the listed phases, one from Alexandria.", "No lower state came from starting with parallel spins."]}, "run_times": {"relaxation_and_ground_state": ["The learned potential PET-MAD, first guess at the structure, which DFT may not use (12 atoms): 13 s on 4 vCPUs (AMD EPYC).", "Our DFT code, r²SCAN single point, 2 runs (12 atoms): 25 s (60 k-points, spin-polarised) and 41 s (540 k-points) on 4 vCPUs (Intel Xeon).", "Our DFT code, r²SCAN relaxation, 2 runs (12 atoms): 68 s (224 k-points, 6 steps) and 1.9 min (540 k-points, 4 steps) on 4 vCPUs (Intel Xeon).", "Our DFT code, r²SCAN single point, 2 runs (12 atoms, 192 k-points, spin-polarised, light settings): 13 to 15 s each on 16 vCPUs (AMD EPYC).", "Our DFT code, r²SCAN single point (12 atoms, 192 k-points, light settings): 19 s on 4 vCPUs (AMD EPYC).", "Our DFT code, r²SCAN single point with band energies (12 atoms, 280 k-points, bands at 344 k-points): 24 s on 16 vCPUs (AMD EPYC).", "Our DFT code, r²SCAN single point with density of states (12 atoms, 112 k-points, 896-point k-mesh for the density of states): 2.2 min on 4 vCPUs (AMD EPYC 7R43).", "Our DFT code, r²SCAN+SOC single point with density of states (12 atoms, 112 k-points, 896-point k-mesh for the density of states): 44 s on 16 vCPUs (AMD EPYC).", "Together these used 53 vCPU-minutes."]}}